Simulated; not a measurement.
{"reaction": "GeMe3Cl → GeMe3 + Cl", "what": "Loss of Cl from chlorotrimethylgermane as a radical, in the gas", "ligands": {"Me": "methyl"}, "about": "Each species is calculated as one uncharged molecule in vacuum, in its lowest form found, whatever its form in a real solid, liquid or vapour. Molecules are chosen to fill series, and some have never been made.", "series": ["Loss of Cl from MMe3Cl as a radical, in the gas", "Loss of X from GeMe3X as a radical, in the gas", "Loss of Cl from GeClZ3 as a radical, in the gas", "Loss of Cl from GeClₙMe₄₋ₙ as a radical, in the gas"], "method": {"program": "The DFT code, in Gaussian basis sets, with all electrons and scalar relativity (X2C).", "structures": "Shapes, conformers and spins were searched with the learned potential OrbMol-v2. The lowest few of each spin were then relaxed in PBE0-D3(BJ), which also gave the harmonic vibrations. That used x2c-TZVPPall on C and H, and the energies' basis on other atoms.", "energies": "Single points on those structures, each with a search for lower electronic states, in x2c-TZVPPall (quadruple zeta from K on) with added diffuse functions, and with no counterpoise correction. Open shells are unrestricted, and so is a singlet where that lowers it. Each species has the spin that is lowest in ωB97M-V, which is the main method. ωB97M(2) is a double hybrid.", "CCSD(T)": "On restricted Hartree–Fock orbitals, in x2c-TZVPPall, plus MP2's change on going to x2c-QZVPPall with added diffuse functions. Hf to Hg instead have cc-pwCVTZ-PP and cc-pwCVQZ-PP, with core potentials. The valence is correlated, with any shells just under it, and the rest is frozen. It isn't extrapolated to a complete basis.", "thermal_terms": "An ideal gas at 1 bar, of rigid rotors with PBE0-D3(BJ)'s unscaled harmonic vibrations. The entropy of modes under about 100 cm⁻¹ is damped by Grimme's formula. Only one conformer counts, so entropies and free energies of floppy molecules are rough. All the methods share these terms, and the spin–orbit shift.", "charges_and_bond_orders": "Intrinsic charges and spin populations come from the DFT code's own form of intrinsic atomic orbitals, and bond orders are Wiberg–Mayer indices in similar orbitals.", "spin_orbit_coupling": "Only degenerate radicals' first-order lowering is counted, from their PBE0 orbitals, or for a free atom from the DFT code's built-in PBE atom."}, "check_against_measurements": "On 36 measured main-group bond enthalpies (nearly all to H, halogens or alkyls, and none of them to Ga or In), ωB97M-V is off by a mean of 10 kJ/mol (3.1%), and passes the marks that were set beforehand. Its changes between like molecules are 18% off, and 40 of the 40 clear ones have the right sign. The other methods' mean errors are PBE0-D3(BJ) 4.7% on 39, r²SCAN-D4 5.4% on 39, ωB97M(2) 3.3%, CCSD(T) 3.3% on 38. Cases that the two ωB97M functionals were probably fitted to don't count for those.", "check_of_the_search": "Of 139 random reactions that were searched again, with 2.5 times the effort and other random starts, 0 of 263 species and 2 of 32 saddles came out over 4 kJ/mol lower. The largest fall in a barrier was 41 kJ/mol (13%). The reaction enthalpies moved by a mean of 0.1 kJ/mol (0.04%). That leaves out 1 whose repeat hadn't ended.", "products_less_reactants": {"enthalpy_at_298_K_kJ_per_mol": {"ωB97M-V": 437.9, "PBE0-D3(BJ)": 433.1, "r²SCAN-D4": 432.1, "ωB97M(2)": 439.9, "CCSD(T)": 433.8}, "agreement": "The 5 values agree on its sign. They span 8 kJ/mol, or 2% of ωB97M-V's.", "its_parts_kJ_per_mol": {"ωB97M-V electronic energy": 446.2, "spin–orbit shift": -3.7, "PBE0-D3(BJ) zero-point energy": -7.3, "heating to 298 K": 2.6}, "PBE0-D3(BJ)_entropy_at_298_K_J_per_mol_K": 138, "ωB97M-V_Gibbs_energy_at_1_bar_kJ_per_mol": {"298 K": 397, "500 K": 369, "700 K": 341}, "D3(BJ)_dispersion's_part_of_PBE0's_value_kJ_per_mol": 7.0}, "the_broken_bond_in_PBE0-D3(BJ)": {"ligand": "Cl", "distances_Å": {"Ge–Cl": 2.183}, "bond_order": 0.82, "relaxed_force_constant_N_per_m": 215, "ligand's_intrinsic_charge_e": -0.38, "ligand's_Bader_charge_e": -0.62, "electronic_energy_to_part_the_unrelaxed_fragments_kJ_per_mol": 445, "their_relaxation_afterwards_kJ_per_mol": {"the rest": -4, "the ligand": 0}}, "ceilings_on_the_rate": {"method": "A rough ceiling, as no path was searched: the equilibrium constant, times the rate at which the two products would rejoin if every collision of hard spheres 5 Å across did so, and at most kT/h. A barrier to rejoining, a change of spin or the need to line up makes the real rate lower, perhaps by powers of ten. It's the forward rate alone, in the high-pressure limit, so a small molecule at a reactor's pressure can be far slower, and a surface far faster. The rates aren't checked against measurements, and an error of 10 kJ/mol changes one 8-fold at 300 °C. The methods share their entropies, whose error can be tenfold too, and isn't in the spread.", "200 °C": {"log10_of_the_rate_per_s": {"ωB97M-V": -31.3, "PBE0-D3(BJ)": -30.7, "r²SCAN-D4": -30.6, "ωB97M(2)": -31.5, "CCSD(T)": -30.8}, "spread_across_methods_in_powers_of_ten": 0.9, "in_ωB97M-V": {"set_by": "the products' parting", "ΔH_kJ_per_mol": 438, "log10_of_the_prefactor_of_exp(−ΔH/RT)_per_s": 17.1}}, "300 °C": {"log10_of_the_rate_per_s": {"ωB97M-V": -22.9, "PBE0-D3(BJ)": -22.4, "r²SCAN-D4": -22.3, "ωB97M(2)": -23.0, "CCSD(T)": -22.5}, "spread_across_methods_in_powers_of_ten": 0.7, "in_ωB97M-V": {"set_by": "the products' parting", "ΔH_kJ_per_mol": 438, "log10_of_the_prefactor_of_exp(−ΔH/RT)_per_s": 17.1}}, "400 °C": {"log10_of_the_rate_per_s": {"ωB97M-V": -17.0, "PBE0-D3(BJ)": -16.6, "r²SCAN-D4": -16.5, "ωB97M(2)": -17.1, "CCSD(T)": -16.6}, "spread_across_methods_in_powers_of_ten": 0.6, "in_ωB97M-V": {"set_by": "the products' parting", "ΔH_kJ_per_mol": 438, "log10_of_the_prefactor_of_exp(−ΔH/RT)_per_s": 17.1}}}, "species": [{"species": "GeMe3Cl", "name": "chlorotrimethylgermane", "formula": "C3H9ClGe", "spin": "singlet", "starts_relaxed": {"by the learned potential": 16, "by DFT, until clearly higher": 1}, "in_PBE0-D3(BJ)": {"bonds_to_the_centre": [{"ligand": "Me", "count": 3, "distances_Å": {"Ge–C": 1.938}, "bond_order": 0.91, "relaxed_force_constant_N_per_m": 266, "ligand's_intrinsic_charge_e": -0.23}, {"ligand": "Cl", "count": 1, "distances_Å": {"Ge–Cl": 2.183}, "bond_order": 0.82, "relaxed_force_constant_N_per_m": 215, "ligand's_intrinsic_charge_e": -0.38}], "angles_degrees": {"C–Ge–C": [113], "C–Ge–Cl": [106]}, "centre's_charge_e": {"intrinsic": 1.07, "Bader": 1.69}, "dipole_moment_D": 2.94, "highest_filled_level_eV": -8.1, "orbital_gap_eV": 7.72, "zero_point_energy_kJ_per_mol": 292.4, "entropy_at_298_K_J_per_mol_K": 381, "strongest_harmonic_infrared_bands_[cm⁻¹,km/mol]": [[389, 55], [623, 48], [766, 23], [850, 146], [1262, 34]], "atoms_Å": "Ge 0.000 0.000 0.000; C -1.056 -1.542 0.514; H -1.412 -2.063 -0.377; H -1.914 -1.226 1.106; H -0.451 -2.226 1.107; C -1.037 1.346 -0.932; H -1.892 1.644 -0.326; H -0.420 2.223 -1.127; H -1.396 0.946 -1.882; C 1.625 -0.481 -0.940; H 2.224 0.410 -1.128; H 1.381 -0.951 -1.894; H 2.209 -1.178 -0.341; Cl 0.644 0.932 1.866"}}, {"species": "GeMe3", "name": "trimethylgermanium", "formula": "C3H9Ge", "spin": "doublet", "⟨S²⟩_in_ωB97M-V": 0.751, "starts_relaxed": {"by the learned potential": 16, "by DFT, until clearly higher": 1}, "in_PBE0-D3(BJ)": {"bonds_to_the_centre": [{"ligand": "Me", "count": 3, "distances_Å": {"Ge–C": 1.962}, "bond_order": 0.94, "relaxed_force_constant_N_per_m": 238, "ligand's_intrinsic_charge_e": -0.24}], "angles_degrees": {"C–Ge–C": [110]}, "centre's_charge_e": {"intrinsic": 0.71, "Bader": 1.12}, "centre's_intrinsic_spin_population": 0.85, "dipole_moment_D": 0.63, "highest_filled_level_eV": -5.24, "orbital_gap_eV": 3.33, "zero_point_energy_kJ_per_mol": 285.1, "entropy_at_298_K_J_per_mol_K": 354, "strongest_harmonic_infrared_bands_[cm⁻¹,km/mol]": [[592, 64], [840, 120], [3043, 33], [3132, 24], [3158, 20]], "atoms_Å": "Ge 0.000 0.000 0.000; C 1.305 0.403 -1.408; H 0.815 0.469 -2.379; H 1.784 1.363 -1.193; H 2.074 -0.368 -1.454; C -1.364 1.409 0.058; H -0.885 2.368 0.274; H -2.096 1.201 0.838; H -1.881 1.484 -0.898; C 0.912 -0.106 1.733; H 1.391 0.853 1.950; H 1.676 -0.882 1.718; H 0.201 -0.328 2.529"}}, {"species": "Cl", "name": "chlorine atom", "formula": "Cl", "smiles": "[Cl]", "spin": "doublet", "⟨S²⟩_in_ωB97M-V": 0.752}], "run_times": ["search over shapes, conformers and spins, with the learned potential OrbMol-v2, 2 runs (13 to 14 atoms): 31 to 43 s each on 4 vCPUs (AMD EPYC).", "PBE0-D3(BJ) relaxations and vibrations, in the DFT code, 3 runs (1 to 14 atoms): 5 to 146 s each on 4 vCPUs (AMD EPYC, Intel Xeon).", "single points in four functionals, with PBE0's charges and bond orders, in the DFT code, 3 runs (1 to 14 atoms): 7 to 104 s each on 4 vCPUs (AMD EPYC, Intel Xeon).", "CCSD(T) in a triple-zeta basis, and MP2 in a quadruple-zeta one, in the DFT code, 2 runs (13 to 14 atoms): 69 to 96 s each on 16 vCPUs (AMD EPYC).", "CCSD(T) in a triple-zeta basis, and MP2 in a quadruple-zeta one, in the DFT code (1 atoms): 4 s on 4 vCPUs (AMD EPYC).", "PBE0-D3(BJ) single points of the two unrelaxed fragments, in the DFT code (13 atoms): 7 s on 4 vCPUs (AMD EPYC)."]}